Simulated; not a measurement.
{"formula": "Rb2Y4Cu4S9", "space_group": "C2/m", "property": "relaxed structure and formation energy", "method": {"name": "r²SCAN", "program": "dft", "known_error": "On compounds other than oxides and halides in our tests, it missed measured formation enthalpies by 0.06 eV per atom and volumes by 1.6% on average. Its competing phases and elements may have used any of our builds. Put on one zero, their energies agreed within 0.13 meV per atom in nine of ten, but about one magnetic run in fifty ended in another state."}, "notes": ["A learned potential took the relaxation's first steps, and DFT finished it. No distortion of lower symmetry was looked for, except any that an order of spins or orbitals brings, so the crystal may be unstable against one.", "The hull is built from a list of measured and predicted phases of these elements, in the same method. Most of those were relaxed by a learned potential and then loosely by DFT, which in a few left the potential's cell as it was.", "In our tests the cohesive energies of 22 transition metals missed by 0.4 eV per atom on average, and a compound carries its elements' errors in proportion.", "A label such as Y1 counts that element's sites, in the structure's order.", "The formation energy is relative to bcc Rb, hcp Y (ferromagnetic in r²SCAN, unlike the real metal; the moments lower that metal by about 40 meV per Y atom), fcc Cu and orthorhombic S₈.", "Our list of phases has no other structure of this formula, so none was compared.", "r²SCAN puts Cu's and Ag's filled d levels too high, so such a compound's gap is typically 0.6 to 1.1 eV too narrow, and can close."], "structure": {"cell": {"a": 13.843, "b": 3.953, "c": 15.968, "beta": 109.14}, "sites": [["Rb", "4i", 0.0277, 0, 0.7697], ["Y", "4i", 0.2327, 0, 0.604], ["Y", "4i", 0.3456, 0, 0.9461], ["Cu", "4i", 0.2489, 0, 0.229], ["Cu", "4i", 0.4324, 0, 0.54], ["S", "2a", 0, 0, 0], ["S", "4i", 0.1385, 0, 0.4263], ["S", "4i", 0.2966, 0, 0.1009], ["S", "4i", 0.3418, 0, 0.7772], ["S", "4i", 0.3914, 0, 0.3756]], "relaxed_in": "r²SCAN", "before_relaxation": {"source": "a guess, made by putting other elements into another crystal's structure, and relaxing or resizing it with learned potentials", "space_group": "C2/m", "cell": {"a": 13.856, "b": 3.965, "c": 15.997, "beta": 109.36}, "sites": [["Rb", "4i", 0.0281, 0, 0.7713], ["Y", "4i", 0.232, 0, 0.6041], ["Y", "4i", 0.346, 0, 0.9465], ["Cu", "4i", 0.2488, 0, 0.23], ["Cu", "4i", 0.4322, 0, 0.5399], ["S", "2a", 0, 0, 0], ["S", "4i", 0.1387, 0, 0.4259], ["S", "4i", 0.296, 0, 0.1008], ["S", "4i", 0.3413, 0, 0.7777], ["S", "4i", 0.3913, 0, 0.3758]]}}, "values": {"formation_energy_eV_per_atom": -1.651, "energy_above_hull_meV_per_atom": 1, "cohesive_energy_eV_per_atom": 4.82, "band_gap_eV": 1.1, "gap_is_direct": false, "least_direct_gap_eV": 1.24, "density_g_per_cm3": 4.3, "volume_Å3_per_atom": 21.72, "magnetic_order": "none", "dimensions_of_bonding": 3, "is_polar": false, "nearest_neighbours_Å": {"Cu–S": 2.33, "Y–S": 2.68, "Rb–S": 3.22}, "neighbours": {"Rb": "8 S at 3.22 to 3.82 Å and 3 Cu (2 at 3.66 and 1 at 3.84 Å) [1 more S at 4.31 Å]", "Y1": "6 S (1 at 2.68, 3 at 2.71 and 2 at 2.81 Å) and 5 Cu (1 at 3.25, 2 at 3.26 and 2 at 3.31 Å) [YS₆ octahedron, angles 86 to 94°]", "Y2": "6 S at 2.68 to 2.83 Å [YS₆ octahedron, angles 83 to 96°]", "Cu1": "4 S (2 at 2.33, 1 at 2.35 and 1 at 2.52 Å) and 4 Y (2 at 3.26 and 2 at 3.32 Å) [CuS₄ tetrahedron, angles 105 to 117°]", "Cu2": "4 S (2 at 2.35, 1 at 2.37 and 1 at 2.50 Å), 1 Cu at 2.59 Å and 3 Y (1 at 3.25 and 2 at 3.31 Å) [CuS₄ tetrahedron, angles 106 to 116°]", "S1": "4 Y at 2.83 Å and 2 Rb at 3.82 Å", "S2": "2 Cu at 2.35 Å (115° apart), 3 Y (1 at 2.71 and 2 at 2.81 Å) and 1 Rb at 3.22 Å", "S3": "1 Cu at 2.35 Å, 3 Y (2 at 2.72 and 1 at 2.77 Å) and 2 Rb at 3.29 Å", "S4": "2 Cu at 2.33 Å (116° apart), 2 Y at 2.68 Å and 2 Rb at 3.28 Å", "S5": "3 Cu (1 at 2.37, 1 at 2.50 and 1 at 2.52 Å), 2 Y at 2.71 Å and 2 Rb at 3.50 Å"}, "shortest_distances_of_other_pairs_Å": {"Rb–Rb": 3.95, "Y–Y": 3.95}, "lowest_mixture_of_other_formulas": [{"formula": "RbY2CuS4", "space_group": "Cmcm", "share_of_atoms": 0.842, "formation_energy_eV_per_atom": -1.92, "structure_is_by_analogy": true}, {"formula": "Cu3S2", "space_group": "P-42_1m", "share_of_atoms": 0.132, "formation_energy_eV_per_atom": -0.267, "structure_is_by_analogy": true}, {"formula": "Cu", "share_of_atoms": 0.026}], "energy_above_that_mixture_meV_per_atom": 1}, "notes_on_the_results": {"notes": ["Through its 6 S, Y1 shares edges with 4 Y and 5 Cu, and corners with 1 Y (Y–S–Y 149°) and 4 Cu. Through its 6 S, Y2 shares edges with 5 Y and 2 Cu, and corners with 3 Y (Y–S–Y 149 to 180°) and 1 Cu. Through its 4 S, Cu1 shares edges with 4 Y, and corners with 1 Y and 4 Cu (Cu–S–Cu 116 to 151°). Through its 4 S, Cu2 shares edges with 3 Y and 1 Cu, and corners with 4 Y and 4 Cu (Cu–S–Cu 115 to 151°). That count leaves out Rb.", "The relaxed crystal is itself among the listed phases, one built by analogy with a form of Rb₂Gd₄Cu₄S₉.", "No moments survive from a start with parallel spins.", "The band gap is indirect, from Γ to the zone-boundary point k = (1, 0, 0). The least direct gap lies at the zone-boundary point k = (1, 0, 0). Here k is in the reciprocal axes of the conventional cell."]}, "run_times": {"relaxation_and_ground_state": ["The learned potential PET-MAD, first guess at the structure, which DFT may not use (19 atoms): 7 s on 4 vCPUs (AMD EPYC).", "r²SCAN single point, 2 runs (19 atoms): 13 s (36 k-points, spin-polarised) and 19 s (120 k-points) on 16 vCPUs (Intel Xeon).", "r²SCAN relaxation (19 atoms, 36 k-points, 5 steps): 11 s on 16 vCPUs (Intel Xeon).", "r²SCAN single point with band energies, 2 runs (19 atoms, 36 k-points): 7 s (bands at 16 k-points) and 12 s (bands at 62 k-points) on 16 vCPUs (Intel Xeon).", "Together these used 17 vCPU-minutes."]}}